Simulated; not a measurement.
{"formula": "Co4SnS8", "space_group": "F-43m", "property": "lattice thermal conductivity", "of": {"temperature_K": 600}, "method": {"name": "the phonons' Boltzmann equation with three-phonon, four-phonon and isotope scattering, and wave-like tunnelling between branches, on forces from r²SCAN", "program": "The DFT code, phono3py 4.13 and FourPhonon 1.3, with our own scripts for the force constants", "known_error": "In our test of r²SCAN near 300 K on 44 crystals that are bonded in three dimensions, it lay typically 13% above single crystals' measured values and 50% above polycrystals', and one in ten was off by a factor of 2."}, "notes": ["The crystal is taken as perfectly ordered, and any mixing of its elements on one kind of site, as in a solid solution, would usually lower the conductivity, and greatly if their masses differ widely.", "The conductivity is a mean over directions, for the perfect lattice as it is at 0 K, whether or not that survives to this temperature.", "The force constants were fitted to the forces in 60 randomly displaced supercells, with Born charges found by perturbation theory with r²SCAN.", "The strongest bonds set the cubic forces' share, which says little of a loosely held atom.", "The carriers' medians are weighted by the heat that each mode carries, and that of the free path needn't be the product of the other two. These medians follow whichever modes still carry the heat, so more scattering can raise them.", "Branches are counted from the lowest at each wavevector.", "The phonons' mesh has 729 wavevectors, and a listed mode's share of the heat is that of all its equivalent wavevectors together. The modes nearest Γ also stand for the longer waves that the mesh misses, so their shares, and those of the lowest frequencies, depend on the mesh.", "Tunnelling between branches is in the conductivity, and is left out of the shares of the heat and of the medians.", "An element's sites are numbered in the order in which the structure lists them.", "Wavevectors q are in the reciprocal axes of the conventional cell.", "The values leave out spin–orbit coupling."], "structure": {"cell": {"a": 9.742}, "sites": [["Co", "16e", 0.3808, 0.3808, 0.3808], ["Sn", "4a", 0, 0, 0], ["S", "16e", 0.1429, 0.1429, 0.1429], ["S", "16e", 0.6075, 0.6075, 0.6075]], "relaxed_in": "r²SCAN", "starting_structure": "a calculated one from the Alexandria database"}, "values": {"conductivity_W_per_m_K": 6.3, "isotopically_pure_conductivity_W_per_m_K": 6.4, "conductivity_in_100_nm_grains_W_per_m_K": 3.9, "frequency_below_which_heat_is_carried_in_100_nm_grains_cm-1": {"50%": 70, "90%": 172}, "percent_of_heat_by_the_lowest_three_branches_in_100_nm_grains": 80, "lattice_thermal_diffusivity_mm2_per_s": 2.8, "isochoric_heat_capacity_MJ_per_m3_K": 2.25, "heat_carriers": {"median_free_path_nm": 49, "median_speed_km_per_s": 2.9, "median_lifetime_ps": 16, "percent_of_heat_capacity_that_carries_half_the_heat": 1.0}, "frequency_below_which_heat_is_carried_cm-1": {"50%": 58, "90%": 128}, "percent_of_heat_by_frequency_cm-1": {"0 to 20": 10, "20 to 40": 22, "40 to 60": 21, "60 to 80": 20, "80 to 100": 13, "100 to 120": 3, "120 to 140": 2, "140 to 160": 2, "160 to 180": 1, "180 to 200": 2, "over 200": 3}, "percent_of_heat_by_branch": {"1": 30, "2": 35, "3": 22, "4": 1, "5": 2, "6": 1, "7 to 39": 9}, "modes_that_carry_the_most_heat": [{"branch": 3, "at": "q = (1/9, 1/9, 1/9)", "equivalent_wavevectors": 8, "frequency_cm-1": 38, "speed_km_per_s": 5.7, "lifetime_ps": 26, "percent_of_heat": 5.0}, {"branch": 1, "at": "q = (1/9, 1/9, 1/9)", "equivalent_wavevectors": 8, "frequency_cm-1": 18, "speed_km_per_s": 2.8, "lifetime_ps": 110, "percent_of_heat": 4.9}, {"branch": 2, "at": "q = (1/9, 1/9, 1/9)", "equivalent_wavevectors": 8, "frequency_cm-1": 18, "speed_km_per_s": 2.8, "lifetime_ps": 110, "percent_of_heat": 4.9}, {"branch": 3, "at": "q = (2/9, 2/9, 0)", "equivalent_wavevectors": 12, "frequency_cm-1": 59, "speed_km_per_s": 5.1, "lifetime_ps": 20, "percent_of_heat": 3.5}, {"branch": 2, "at": "q = (1/3, 1/9, 1/9)", "equivalent_wavevectors": 24, "frequency_cm-1": 40, "speed_km_per_s": 3.1, "lifetime_ps": 28, "percent_of_heat": 3.3}, {"branch": 1, "at": "q = (1/3, 1/9, 1/9)", "equivalent_wavevectors": 24, "frequency_cm-1": 38, "speed_km_per_s": 3.3, "lifetime_ps": 22, "percent_of_heat": 3.1}, {"branch": 3, "at": "q = (1/3, 1/9, 1/9)", "equivalent_wavevectors": 24, "frequency_cm-1": 68, "speed_km_per_s": 5.0, "lifetime_ps": 9.3, "percent_of_heat": 2.9}, {"branch": 3, "at": "q = (2/9, 0, 0)", "equivalent_wavevectors": 6, "frequency_cm-1": 39, "speed_km_per_s": 5.0, "lifetime_ps": 28, "percent_of_heat": 2.9}], "heat_capacity_weighted_anharmonic_linewidth_percent_of_frequency": 1.3, "cubic_forces_at_classical_thermal_displacements_percent_of_harmonic": 21, "four_phonon_percent_of_heat_carrying_phonons_scattering": 5, "tunnelling_percent_of_conductivity": 3}, "ground_state": {"method": "r²SCAN", "program": "dft", "energy_above_hull_meV_per_atom": 48, "magnetic_order": "none"}, "notes_on_the_results": {"notes": ["The conductivity would be 5% higher without four-phonon scattering, and 1% lower in the relaxation-time approximation.", "Our own correction for the longest sound waves, which phono3py's mesh samples poorly, gives 12% of the conductivity.", "The grains' walls are taken to scatter every phonon. The conductivity in grains includes 0.19 W/(m K) of tunnelling, which was calculated again with the walls' scattering added to the modes' widths.", "Tunnelling isn't calculated again for the mean values without four-phonon scattering and with one isotope of each element, but is held at 0.22 W/(m K).", "By the fitted force constants, the lowest optical mode at Γ is 119 cm⁻¹, with 63% of its kinetic energy on Sn, 22% on S (12% on S2) and 15% on Co; and the lowest mode of the waves that double the cell, at L, is 64 cm⁻¹, moving the atoms mostly across the wavevector, with 40% of its kinetic energy on S (22% on S1 and 19% on S2), 34% on Co and 26% on Sn. A mode can be low because its atoms are heavy, so these shares needn't show which atom is held most loosely.", "A separate calculation of its harmonic spectrum, by frozen waves, found no imaginary mode at its own wavevectors.", "The remaining notes are on the crystal's structure and ground state.", "At its size, the gap in r²SCAN is typically 20 to 40% too narrow, by our tests, and can be under half the real one."]}, "run_times": {"this_property": ["Drawing of randomly displaced supercells: 1 s on 4 vCPUs (AMD EPYC).", "r²SCAN single point, 58 runs: from 7 s (39 atoms, 12 k-points) to 25 s (65 atoms, 12 k-points) on 16 vCPUs (AMD EPYC), summing to 14 min.", "r²SCAN single point, 6 runs (39 atoms, 9 k-points): 16 to 21 s each on 4 vCPUs (AMD EPYC), summing to 1.9 min.", "r²SCAN DFPT permittivity and Born charges with their ground state (13 atoms, 5×5×5 k-mesh, further k-points of its own for the field's response): 19 s on 16 vCPUs (AMD EPYC).", "phono3py and FourPhonon, phonon Boltzmann transport with three-phonon scattering and randomly sampled four-phonon processes, after a fit of force constants to given forces (13 atoms, 729 three-phonon q-points): 94 s on 16 vCPUs (AMD EPYC).", "Together these used 4.4 vCPU-hours."]}}